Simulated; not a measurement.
{"formula": "ZnV2O6", "space_group": "C2/m", "property": "point defect", "of": {"defect": "V vacancy"}, "method": {"name": "r²SCAN supercell at one k-point, searched from several starting structures in PBEsol, corrected for its size, and set against HSE06's band edges", "program": "VASP 6.6.1, with our DFT code for the band edges and the permittivity, and pydefect 0.10.1 for the correction", "known_error": "This sort of defect wasn't checked systematically, but donors' levels deeper than 0.1 eV were 0.4 eV from measured ones on average, and anion vacancies' 0.6 eV; formation energies were 0.5 eV off for Schottky and Frenkel pairs, nearly all in halides, and a like calculation of neutral oxygen vacancies was 0.8 eV off."}, "notes": ["Charges from +1 to −5 were calculated, in a supercell of 72 atoms whose images lie 9.6 Å apart. There, at one mean-value k-point, away from Γ, VASP relaxed 56 defect structures with PBEsol, and then, with r²SCAN, the best at each charge that the defect held. A relaxation stops, often at its first step in the second functional, once it is predicted to gain under 4 meV more in the first or 8 meV in the second, and that gain is counted. One that runs out of steps may have up to 50 meV left. The size correction (after Kumagai and Oba) uses a static permittivity of 10 to 27 by axis.", "The remaining notes are on the crystal's structure and ground state.", "A measured crystal that otherwise matches it is reported with a distortion to a lower symmetry, which the calculated one lacks.", "In our tests on thirteen oxides of pentavalent V, the gap in r²SCAN was from 13% narrower than the measured one to 30% wider, and more often wider."], "caution": "Some of these results are doubtful; see the notes after them.", "values": {"host_band_gap_eV": 3.82, "stable_charges": [1, 0, -1, -5], "further_charges_may_be_stable": true, "transition_levels": [{"charges": "+1/0", "above_valence_band_eV": 1.22, "below_conduction_band_eV": 2.59}, {"charges": "0/-1", "above_valence_band_eV": 1.47, "below_conduction_band_eV": 2.35}, {"charges": "-1/-5", "above_valence_band_eV": 2.46, "below_conduction_band_eV": 1.36}], "formation_energy_with_fermi_level_at_valence_band_top_eV": {"+1": 4.38, "0": 5.6, "-1": 7.06, "-2": 9.91, "-4": 14.62, "-5": 16.89}, "formation_energy_with_fermi_level_in_mid_gap_eV": 5.15, "growth_for_these_energies": {"favours_the_defect": "most", "chemical_potentials_from_elements_at_0_K_eV": {"V": -5.92}, "in_equilibrium_with": ["the phases into which the crystal would decompose, in its place", "O₂ gas at 1000 K and 1 bar", "solid V₂O₅ from our own calculations"]}, "opposite_growth": {"chemical_potentials_from_elements_at_0_K_eV": {"V": -5.16}, "in_equilibrium_with": ["the phases into which the crystal would decompose, in its place", "solid V₂O₅ from our own calculations", "solid V₆O₁₃ from the Materials Project"], "adds_to_formation_energy_eV": 0.76}, "unpaired_electrons": {"+1": 0, "0": 1, "-1": 2, "-5": 0}, "capture_of_a_carrier": {"charge_before": -5, "captures": "hole", "zero_phonon_line_eV": 2.27, "relaxation_energy_eV": 0.51, "mean_phonon_energy_meV": 52, "huang_rhys_factor": 9.8, "classical_barrier_to_nonradiative_capture_eV": 1.54, "emission_peak_if_radiative_eV": 1.76, "emission_width_at_300_K_eV": 0.44}}, "structure": {"cell": {"a": 9.265, "b": 3.477, "c": 6.633, "beta": 110.34}, "sites": [["Zn", "2a", 0, 0, 0], ["V", "4i", 0.1958, 0, 0.6607], ["O", "4i", 0.0379, 0, 0.7276], ["O", "4i", 0.3059, 0, 0.4325], ["O", "4i", 0.3458, 0, 0.8888]], "relaxed_in": "r²SCAN", "starting_structure": "a measured one from the Crystallography Open Database"}, "ground_state": {"method": "r²SCAN", "program": "our DFT code", "energy_above_hull_meV_per_atom": 5, "magnetic_order": "none"}, "notes_on_the_results": {"notes": ["Aligned by the mean electrostatic potential, HSE06's valence-band top lies 0.71 eV below r²SCAN's, and its conduction-band bottom 0.53 eV above r²SCAN's, whose gap is 2.58 eV with the supercell's settings. Unless it is said below, a deep level stays put while those edges move, so its depth changes by that edge's shift.", "The level (−1/−5) takes more than one electron at once (negative U), and there the charge −2 lies 0.40 eV higher, −3 lies 1.09 eV higher and −4 lies 0.19 eV higher.", "At a charge of −5, one Zn atom nearby moves 3.0 Å, into the empty site, and then has 4 O at 1.84 to 2.02 Å. At a charge of −1, with two unpaired electrons and 91% of the atoms' spin on two O, one O atom nearby moves 1.4 Å, and then has 1 O at 1.21 Å. At a charge of 0, with one unpaired electron and 86% of the atoms' spin on two O, one O atom nearby moves 1.7 Å, into the empty site, and then has 2 O at 1.29 to 1.43 Å. At a charge of +1, one O atom nearby moves 1.4 Å, into the empty site, and then has 2 O at 1.38 to 1.49 Å, while one other O atom moves 1.2 Å towards the site, and 4 atoms have between them formed 3 O–O bonds of 1.38 to 1.50 Å.", "These energies put the crystal 5 meV per atom above its competing phases of other formulas, which is within the functional's error, so it is taken as level with them, which narrows the chemical potentials' range or fixes them.", "At a charge of −5 the defect can capture a hole from the valence-band top, which frees 2.27 eV. The atoms then move, by 2.0 amu^½ Å in mass-weighted distance, and give 0.51 eV to phonons, so the emission peaks at 1.76 eV. Of that relaxation, 0.24 eV is the correction for the cell's size, mostly for the ions' polarisation beyond it. The motion and its forces are only those within the cell. By the forces that set off that motion, the phonons' mean energy is 52 meV, and so the Huang–Rhys factor is 9.8. That makes the band 0.38 eV wide at half its height in the cold, and 0.44 eV at 300 K. The two states' parabolas cross 1.5 eV up, which is the classical barrier to capture without light. Any error in HSE06's gap passes into these energies. This capture is at the level (−4/−5), 2.27 eV above the valence-band top and 1.55 eV below the conduction-band bottom. That isn't among the levels above, since the state at a charge of −4 misses being stable by 0.19 eV where it comes nearest. In that state, with one unpaired electron and 48% of the atoms' spin on one O, one Zn atom nearby moves 3.0 Å, into the empty site, and then has 4 O at 1.85 to 1.96 Å. Stiff modes rule the phonons' mean energy, so the Huang–Rhys factor is a lower bound. In our tests in GaN, this method's emission peaks were 0.15 to 0.9 eV too low.", "At a charge of −3 or above, the vacancy's holes can bond the anions around it in many ways. So further starting structures brought those anions together, or moved one towards the empty site. The most promising new structures, if any, were also relaxed in r²SCAN, and count where it finds them clearly lower. A still lower one isn't ruled out. At a charge of −5 the correction for the cell's size is 2.8 eV. It takes the charge as a point, and hasn't been tested here at so high a charge, so what rests on that state is less sure than usual.", "With the Fermi level at the valence-band top, Zn on V's site and a distant vacancy of Zn together cost 1.7 eV less, so there this vacancy may turn into such a pair.", "With the Fermi level at the valence-band top, the formation energy is 13.06 eV at a charge of −3. By these runs that charge is never stable.", "O₂ is taken as no richer than at 1000 K and 1 bar, and all else is at 0 K. With the Fermi level less than 0.44 eV below the conduction-band bottom its energy is below zero, so it would form until it had pushed the Fermi level back.", "The size correction reaches 2.8 eV, so the energy at a charge of −4 and −5 is less sure. Each charge's spin was chosen at a k-point that splits degenerate levels, and in PBEsol unless another came close there, so a higher one may be the true one. At a charge of −5 it has in effect become Zn on V's site beside a vacancy of Zn. No barrier to that change was calculated, so a plain vacancy may persist, with other levels. Only the nearest neighbours are listed, so longer bonds may be left out. In such a compound of V, HSE06's gap may be too wide as well as too narrow, and the levels' depths err with it. The edges' error also passes into the formation energies of charged states, and of those with a shallow or localised carrier.", "The remaining notes are on the crystal's structure and ground state.", "The crystal's relaxation began in space group C2 with 9 atoms in the primitive cell, and ended within 0.03 Å of the higher symmetry of space group C2/m."]}, "run_times": {"this_property": ["Our DFT code, r²SCAN single point (9 atoms, 108 k-points): 6 s on 4 vCPUs (AMD EPYC).", "Our DFT code, HSE06 single point with band energies (9 atoms, 108 k-points, bands at 5 k-points): 45 s on 16 vCPUs (AMD EPYC).", "Our DFT code, r²SCAN single point with band energies (9 atoms, 240 k-points, bands at 4 k-points): 20 s on 4 vCPUs (Intel Xeon).", "Our DFT code, r²SCAN DFPT Γ-point phonons, permittivity and Born charges with their ground state (9 atoms, 144 k-points, further k-points of its own for the field's response): 17 s on 16 vCPUs (AMD EPYC).", "pydefect, finite-size charge corrections, 62 runs: 2 to 4 s each on 4 vCPUs, summing to 2.7 min.", "Its runs, timed or not, include those on the perfect crystal, and any on an element, but not those behind its hull of competing phases."]}}